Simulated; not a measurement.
{"formula": "Cs2OsO2F4", "space_group": "I4/mmm", "property": "magnetic ground state among collinear orders", "method": {"name": "r²SCAN", "program": "dft", "known_error": "On insulators without a U in our tests, it told rightly whether a magnet has a net moment or is an antiferromagnet in 124 of 135, missed measured ordered moments by 0.4 μB on average, and gave an order to 9 of 22 that really have none. Its competing phases and elements may have used any of our builds. Put on one zero, their energies agreed within 0.13 meV per atom in nine of ten, but about one magnetic run in fifty ended in another state."}, "notes": ["The values leave out spin–orbit coupling.", "The gap in r²SCAN is typically 20 to 30% too narrow, by our tests."], "caution": "Some of these results are doubtful; see the notes after them.", "structure": {"cell": {"a": 6.551, "c": 8.749}, "sites": [["Cs", "4d", 0, 0.5, 0.25], ["Os", "2a", 0, 0, 0], ["O", "4e", 0, 0, 0.1986], ["F", "8h", 0.2137, 0.2137, 0]], "relaxed_in": "r²SCAN", "starting_structure": "a calculated one, made by putting other elements into a structure from the Materials Project or the Crystallography Open Database and relaxing it with the learned potential PET-OMat"}, "values": {"magnetic_order": "none", "kind_of_order_is_decided_in_this_method": true, "net_moment_μB_per_formula_unit": 0.0}, "ground_state": {"method": "r²SCAN", "program": "dft", "energy_above_hull_meV_per_atom": 9}, "notes_on_the_results": {"notes": ["The crystal lies 9 meV per atom above another structure of this formula, one from Alexandria in space group C2/m.", "No moments survive from a start with parallel spins."]}}